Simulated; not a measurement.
{"formula": "BiSnSbO6", "space_group": "P312", "property": "point defect", "of": {"defect": "Ni on Sn's site"}, "method": {"name": "r²SCAN supercell at one k-point, searched from several starting structures in PBEsol, corrected for its size, and set against HSE06's band edges", "program": "VASP 6.6.1, with our DFT code for the band edges and the permittivity, and pydefect 0.10.1 for the correction", "known_error": "Twenty-nine levels of Ti to Cu, nearly all in tetrahedral semiconductors, were 0.2 eV from measured ones on average, but both in gaps of over 3.5 eV were 0.8 too high; formation energies were 0.5 eV off for Schottky and Frenkel pairs, nearly all in halides, and a like calculation of neutral oxygen vacancies was 0.8 eV off."}, "notes": ["Charges from 0 to −4 were calculated, in a supercell of 72 atoms whose images lie 9.9 Å apart. There, at one mean-value k-point, away from Γ, VASP relaxed 23 defect structures with PBEsol, and then, with r²SCAN, the best at each charge that the defect held. A relaxation stops, often at its first step in the second functional, once it is predicted to gain under 4 meV more in the first or 8 meV in the second, and that gain is counted. One that runs out of steps may have up to 50 meV left. The size correction (after Kumagai and Oba) uses a static permittivity of 23 to 25 by axis.", "The remaining notes are on the crystal's structure and ground state.", "With spin–orbit coupling a gap in r²SCAN is usually too narrow, so it needn't be nearer the real one than the gap without."], "caution": "Some of these results are doubtful; see the notes after them.", "values": {"host_band_gap_eV": 3.45, "stable_charges": [0, -1, -2], "further_charges_may_be_stable": true, "transition_levels": [{"charges": "0/-1", "above_valence_band_eV": 1.22, "below_conduction_band_eV": 2.23}, {"charges": "-1/-2", "above_valence_band_eV": 1.38, "below_conduction_band_eV": 2.07}], "formation_energy_with_fermi_level_at_valence_band_top_eV": {"0": 1.03, "-1": 2.25, "-2": 3.63, "-4": 10.6}, "formation_energy_with_fermi_level_in_mid_gap_eV": 0.18, "growth_for_these_energies": {"favours_the_defect": "most", "chemical_potentials_from_elements_at_0_K_eV": {"Ni": -1.24, "Sn": -3.41}, "in_equilibrium_with": ["the phases into which the crystal would decompose, in its place", "O₂ gas at 1000 K and 1 bar", "solid SnO₂ from the Materials Project", "solid NiO from the Materials Project"]}, "unpaired_electrons": {"0": 0, "-1": 1, "-2": 2}, "capture_of_a_carrier": {"charge_before": -1, "captures": "electron", "zero_phonon_line_eV": 2.07, "relaxation_energy_eV": 1.03, "mean_phonon_energy_meV": 61, "huang_rhys_factor": 16.9, "classical_barrier_to_nonradiative_capture_eV": 0.26, "emission_peak_if_radiative_eV": 1.04, "emission_width_at_300_K_eV": 0.65}}, "structure": {"cell": {"a": 5.357, "c": 4.965}, "sites": [["Bi", "1a", 0, 0, 0], ["Sn", "1d", "1/3", "2/3", 0.5], ["Sb", "1f", "2/3", "1/3", 0.5], ["O", "6l", 0.3697, 0.01, 0.2791]], "relaxed_in": "r²SCAN", "starting_structure": "a calculated one, made by putting other elements into a structure from the Materials Project or the Crystallography Open Database and relaxing it with the learned potential PET-OMat"}, "ground_state": {"method": "r²SCAN", "program": "our DFT code", "energy_above_hull_meV_per_atom": 30, "magnetic_order": "none"}, "notes_on_the_results": {"notes": ["Aligned by the mean electrostatic potential, HSE06's valence-band top lies 0.48 eV below r²SCAN's, and its conduction-band bottom 0.21 eV above r²SCAN's, whose gap is 2.76 eV with the supercell's settings. These values leave out spin–orbit coupling, which narrows the ground state's gap by 0.39 eV. Unless it is said below, a deep level stays put while those edges move, so its depth changes by that edge's shift.", "At a charge of −2, with two unpaired electrons and 85% of the atoms' spin on one Ni, it has 6 O at 2.06 Å, where Sn had 6 O at 2.07 Å. At a charge of −1, with one unpaired electron and 77% of the atoms' spin on one Ni, it has 6 O at 1.91 to 2.08 Å, where Sn had 6 O at 2.07 Å. At a charge of 0, it has 6 O at 1.90 Å, where Sn had 6 O at 2.07 Å.", "These energies put the crystal 30 meV per atom above its competing phases of other formulas, which is within the functional's error, so it is taken as level with them, which narrows the chemical potentials' range or fixes them.", "At a charge of −1 the defect can capture an electron from the conduction-band bottom, which frees 2.07 eV. The atoms then move, by 2.3 amu^½ Å in mass-weighted distance, and give 1.03 eV to phonons, so the emission peaks at 1.04 eV. Of that relaxation, 0.36 eV is the correction for the cell's size, mostly for the ions' polarisation beyond it. The motion and its forces are only those within the cell. By the forces that set off that motion, the phonons' mean energy is 61 meV, and so the Huang–Rhys factor is 17. That makes the band 0.59 eV wide at half its height in the cold, and 0.65 eV at 300 K. The two states' parabolas cross 0.26 eV up, which is the classical barrier to capture without light. Any error in HSE06's gap passes into these energies. Stiff modes rule the phonons' mean energy, so the Huang–Rhys factor is a lower bound. This isn't the light of a transition within Ni's own d or f shells, which wasn't calculated. In our tests in GaN, this method's emission peaks were 0.15 to 0.9 eV too low.", "Where Ni has a partly filled d or f shell, its levels are less sure, since r²SCAN misplaces such a shell. No run was made at a positive charge, since the search stops where PBEsol shows no level of the defect's own for more holes, so such a state isn't ruled out.", "O₂ is taken as no richer than at 1000 K and 1 bar, and all else is at 0 K. With the Fermi level less than 1.63 eV below the conduction-band bottom its energy is below zero, so it would form until it had pushed the Fermi level back.", "The charge −1 is stable by only 0.08 eV, which is within this method's error, so it may not be stable at all. Only the nearest neighbours are listed, so longer bonds may be left out. In such a compound of Bi, HSE06's gap may be too wide as well as too narrow, and the levels' depths err with it. The edges' error also passes into the formation energies of charged states, and of those with a shallow or localised carrier.", "Another form of this crystal is 1 meV per atom lower, so this one may be unstable to a distortion that this supercell can't hold.", "The remaining notes are on the crystal's structure and ground state.", "Without spin–orbit coupling, a wide gap in r²SCAN of an oxide of Bi is typically within about 10% of the measured edge of absorption."]}, "run_times": {"this_property": ["Our DFT code, r²SCAN single point (9 atoms, 96 k-points): 7 s on 4 vCPUs (AMD EPYC).", "Our DFT code, HSE06 single point with band energies (9 atoms, 96 k-points, bands at 2 k-points): 46 s on 16 vCPUs (Intel Xeon).", "Our DFT code, r²SCAN single point with band energies (9 atoms, 150 k-points, bands at 4 k-points): 14 s on 4 vCPUs (Intel Xeon).", "Our DFT code, r²SCAN DFPT Γ-point phonons, permittivity and Born charges with their ground state (9 atoms, 96 k-points, further k-points of its own for the field's response): 39 s on 16 vCPUs (Intel Xeon).", "pydefect, finite-size charge corrections, 25 runs: 2 to 5 s each on 4 vCPUs (AMD EPYC), summing to 77 s.", "Its runs, timed or not, include those on the perfect crystal, and any on an element, but not those behind its hull of competing phases."]}}